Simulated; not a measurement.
{"formula": "ZnIrAsO6", "space_group": "P-31c", "property": "band gap", "method": {"name": "HSE06, without phonons or spin–orbit coupling", "program": "dft", "known_error": "In our one test on a magnet of a 4d or 5d metal HSE06's gap was about 2 eV wider than the measured one, and in 44 magnetic insulators of 3d metals it missed by 0.7 eV on average."}, "notes": ["HSE06's band edges were sought on its k-mesh, at points where the ground state's bands lie at or near their edges, and where its own levels pointed to a narrower gap. So a place that symmetry doesn't fix is usually taken from those bands, and is only rough.", "HSE06 with spin–orbit coupling isn't set up here for magnets.", "Spin–orbit coupling, which is left out, may change this gap.", "An atomic sphere holds only a third to three quarters of a 4d or 5d ion's spin.", "Coordinates of k are in the reciprocal axes of the conventional cell.", "The remaining notes are on the crystal's structure and ground state.", "Without a U, r²SCAN can turn an insulating oxide or halide with moments into a metal.", "The magnetic orders were compared without spin–orbit coupling, which is strong on Ir, and can change which is lowest.", "r²SCAN can give a metal moments that are too large, or that the real one lacks, and can choose the wrong order."], "caution": "Some of these results are doubtful; see the notes after them.", "structure": {"cell": {"a": 4.982, "c": 8.78}, "sites": [["Zn", "2b", 0, 0, 0], ["Ir", "2c", "1/3", "2/3", 0.25], ["As", "2d", "2/3", "1/3", 0.25], ["O", "12i", 0.0166, 0.3628, 0.6351]], "relaxed_in": "r²SCAN", "starting_structure": "a calculated one from the Alexandria database"}, "values": {"band_gap_eV": 0.21, "gap_type": "indirect", "valence_top_at": "near k = (0.33, 0.33, 0.17)", "conduction_bottom_at": "near k = (0.17, 0.17, 0.19)", "least_direct_gap_eV": 0.32, "least_direct_gap_at": "near k = (0.33, 0.33, 0.17)", "band_gap_with_spin_orbit_eV": null, "sizes_of_the_largest_moments_within_atomic_spheres_μB": {"Ir": 0.77, "O": 0.14}}, "ground_state": {"method": "r²SCAN", "program": "dft", "energy_above_hull_meV_per_atom": 70, "band_gap_eV": 0.0, "band_gap_with_spin_orbit_eV": 0.0, "magnetic_order": "antiferromagnetic"}, "notes_on_the_results": {"notes": ["HSE06 can hold up moments and open a false gap in a compound of a 4d or 5d metal that is really a metal, as many ruthenates and molybdates are.", "The remaining notes are on the crystal's structure and ground state.", "The Ir ions lie on a symmetry axis and, by a rough count from the net moment, may have their d level partly filled, and no run started from a Jahn–Teller distortion that alternates from ion to ion. So r²SCAN could have missed a gap that needs such a distortion, or an order of the orbitals or charges.", "Spin–orbit coupling takes the ground state's density of states at the Fermi level from 0.09 to 0.12 per eV per atom.", "By the formula's charges, its Ir has four 5d electrons, and in an octahedron spin–orbit coupling usually leaves such an ion with no moment (J = 0). So the real crystal may well have no moments on Ir, and no order of them. In our tests K₂OsBr₆ and Ba₂YIrO₆ kept their moments even with the coupling, though both are really non-magnetic (Warzanowski et al., doi:10.1103/PhysRevB.108.125120, 2023; and Hammerath et al., arXiv:1707.06027, 2017)."]}, "run_times": {"this_property": ["HSE06 single point with band energies, 5 runs (18 atoms, 75 k-points, spin-polarised): from 1.8 min (bands at 5 k-points) to 2.5 min (bands at 14 k-points) on 16 vCPUs (AMD EPYC), summing to 11 min.", "PBEsol+U single point, 6 runs (18 atoms, 18 k-points, spin-polarised): 8 to 16 s each on 4 vCPUs (AMD EPYC), summing to 75 s.", "PBEsol+U search for the lowest filling of the orbitals (18 atoms, 18 k-points, spin-polarised, light settings): 36 s on 4 vCPUs (AMD EPYC).", "Together these used 3.0 vCPU-hours."]}}